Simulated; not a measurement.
{"formula": "Sc2Fe3Ge", "space_group": "P6_3/mmc", "property": "magnetic ground state among collinear orders", "method": {"name": "r²SCAN", "program": "dft", "known_error": "On metals of V to Ni other than oxides and halides in our tests, it told rightly whether a magnet has a net moment or is an antiferromagnet in 82 of 96, made strong magnets' net moments 14% too large on average, and gave moments to 13 of 22 that have no magnetic order. Its competing phases and elements may have used any of our builds. Put on one zero, their energies agreed within 0.13 meV per atom in nine of ten, but about one magnetic run in fifty ended in another state."}, "notes": ["The moments are spins alone, and a site's is that within a sphere whose radius is about 0.4 of its atom's shortest bond.", "r²SCAN puts the magnetic metals Cr, Fe and Co too low in energy beside many of their compounds, so one that has been made can seem unstable, most of all where that element is among its competing phases.", "Plain r²SCAN's moments in the antiferromagnetic metals that we tested were about right where the measured ones are large, but 1 to 2 μB too high where those are about 2 μB or less. Plain r²SCAN also gives moments, small or large, to many metals that have no magnetic order."], "caution": "Some of these results are doubtful; see the notes after them.", "values": {"magnetic_order": "antiferromagnetic", "kind_of_order_is_decided_in_this_method": true, "net_moment_μB_per_formula_unit": 0.0, "site_moments_μB": {"Sc": [0.2, -0.2], "Fe": [2.47, -2.47]}, "list_of_orders": [{"order": "the ground state's order (spins opposed in none of the Fe–Fe pairs at 2.42 Å, none at 2.63 Å and half at 4.38 Å)", "energy_meV_per_magnetic_atom": -41}, {"order": "spins opposed in none of the Fe–Fe pairs at 2.42 Å, none at 2.63 Å and 1/4 at 4.38 Å", "energy_meV_per_magnetic_atom": -15.9}, {"order": "parallel spins", "energy_meV_per_magnetic_atom": 0}, {"order": "spins opposed in none of the Fe–Fe pairs at 2.42 Å, 2/3 at 2.63 Å and 2/3 at 4.38 Å", "energy_meV_per_magnetic_atom": 36}]}, "structure": {"cell": {"a": 5.028, "c": 8.197}, "sites": [["Sc", "4f", "1/3", "2/3", 0.0618], ["Fe", "6h", 0.8273, 0.6546, 0.25], ["Ge", "2a", 0, 0, 0]], "relaxed_in": "r²SCAN", "starting_structure": "a calculated one from the Open Quantum Materials Database"}, "ground_state": {"method": "r²SCAN", "program": "dft", "energy_above_hull_meV_per_atom": 44}, "notes_on_the_results": {"notes": ["By their coarse meshes of k-points, the list's energies can be several meV off.", "Spins are parallel out to 2.60 Å, and opposed in half of the Fe–Fe pairs at 4.36 Å and in all at 4.99 Å. The spins form alternating (001) layers, 4.1 Å apart.", "This is the lowest state found from 15 collinear starts. The list's distances and energies, per Fe, are from rougher runs with fewer k-points, on the structure relaxed from parallel spins. With the two compared states relaxed and with the full k-points, this state lies 43 meV per Fe below parallel spins. The list leaves out further states, from +72 up."]}}